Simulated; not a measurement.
{"formula": "Ba5P5I3", "space_group": "C2/m", "property": "optical response and colour of a metal", "method": {"name": "r²SCAN+rVV10", "program": "dft", "known_error": "In our tests on 21 metals, its reflectance near 633 nm missed the measured one by 4 percentage points in the median, but by 19 to 28 in copper, TiN and AuAl₂, and in an earlier test by 38 in VN."}, "notes": ["The spectrum is that of independent particles, without local fields or spin–orbit coupling. The free electrons' damping isn't calculated, but taken as 0.1 eV. The transitions between bands are smeared by 0.1 eV, and their lifetimes, which would smooth peaks and dips, are left out.", "A reflectance is a flat surface's at normal incidence, and the colour is that of its mirror reflection in daylight. They and ε are means over polarisations. The film is free-standing and has that mean ε, and the sunlight is AM1.5G. The sphere is far smaller than the wavelength, and a value for a range is a mean over photon energy.", "The lowest plasmon is taken as the first energy at which ε₁ rises through zero with an ε₂ under 2, or under 5 if that zero is sharp. The strongest peak of energy loss can lie far higher."], "structure": {"cell": {"a": 42.621, "b": 4.548, "c": 9.428, "beta": 92.5}, "sites": [["Ba", "4i", 0.0413, 0, 0.3492], ["Ba", "4i", 0.0594, 0, 0.794], ["Ba", "4i", 0.2604, 0, 0.2243], ["Ba", "4i", 0.3422, 0, 0.9506], ["Ba", "4i", 0.3612, 0, 0.4155], ["P", "4i", 0.1303, 0, 0.8262], ["P", "4i", 0.1797, 0, 0.7835], ["P", "4i", 0.2093, 0, 0.9746], ["P", "4i", 0.436, 0, 0.4415], ["P", "4i", 0.4854, 0, 0.3959], ["I", "4i", 0.1245, 0, 0.2979], ["I", "4i", 0.29, 0, 0.605], ["I", "4i", 0.4494, 0, 0.932]], "relaxed_in": "r²SCAN+rVV10", "starting_structure": "a measured one from the Crystallography Open Database"}, "values": {"unscreened_plasma_energy_of_free_electrons_eV": 1.26, "least_unscreened_plasma_energy_over_polarisations_eV": 0.03, "polarisation_of_plasmon_and_onset": "in the direction in which the crystal conducts best", "lowest_plasmon_eV": 0.88, "interband_onset_eV": 2.85, "width_of_clear_window_above_plasmon_eV": 1.98, "reflectance_percent": {"450 nm": 25, "550 nm": 20, "633 nm": 21, "650 nm": 20}, "permittivity_at_633_nm": {"ε1": 7.0, "ε2": 1.6}, "interband_ε2": {"0.5 eV": 0.09, "0.75 eV": 0.01, "1 eV": 0.17, "1.25 eV": 1.9, "1.5 eV": 1.3, "2 eV": 1.7, "3 eV": 3.5, "5 eV": 5.9}, "colour_CIELAB": {"L*": 53, "a*": 2, "b*": -6, "C*": 6}, "sunlight_absorbed_by_an_opaque_piece_percent": 78, "daylight_through_a_10_nm_film_percent": 76, "width_of_hyperbolic_range_eV": 0.52, "absorption_of_a_small_sphere_in_water_um2_per_um3": {"400 to 700 nm": 4.5, "700 to 1350 nm": 1.8}, "mean_interband_ε2_from_800_to_2500_nm": 0.71}, "ground_state": {"method": "r²SCAN+rVV10", "program": "dft", "energy_above_hull_meV_per_atom": 0, "magnetic_order": "none"}, "notes_on_the_results": {"notes": ["The free electrons' plasma energy is 1.26 eV (2.1 along b, 0.7 at 24° from a and 0.0 at 22° from c). The plasmon is given for light polarised in the direction in which the crystal conducts best. With the transitions between bands, the lowest plasmon lies at 0.88 eV, where that polarisation's ε₁ rises through zero and ε₂, with the free electrons' part, is 0.64.", "Up to 8 eV, the mean ε₂ of the transitions between bands has local peaks of 1.8 at 1.3 eV, 4.7 at 3.4 eV and 7.5 at 6.3 eV. For light polarised in the direction in which the crystal conducts best, the ε₂ of the transitions between bands first reaches 1 at 2.85 eV. It stays under 1 from the plasmon up to 2.85 eV, which is a clear window of 1.98 eV.", "At 633 nm, by axis, ε is 4.5 + 0.35i along b, 7.1 + 0.32i at 15° from c and 9.2 + 4.0i at 18° from a. Depending on the polarisation, the reflectance runs from 13 to 28%, a contrast of 15 points.", "Between 0.5 and 5 eV, a small sphere of it in water absorbs with its most prominent peak at 0.70 eV, where its cross-section for each volume is 20 μm² per μm³ and ε is −3.3 + 1.2i for the polarisation that absorbs most. By 5 eV that cross-section has risen further, to 34. The sphere's plasmon needs ε₁ near −3.5 and a small ε₂.", "From 0.3 eV, the lowest energy that is looked at, to 0.82 eV the crystal is hyperbolic: ε₁ is negative for one polarisation and positive for another, and in both larger in size than ε₂. The loss matters least at 0.53 eV, where ε is −9.8 + 2.9i along b and 5.8 + 0.02i at 26° from c. Its upper end is set by the negative ε₁, and just beyond it ε is −0.71 + 0.75i along b."]}, "run_times": {"this_property": ["r²SCAN+rVV10 single point with independent-particle optics (26 atoms, 75 k-points, 290 empty bands): 2.5 h on 16 vCPUs (AMD EPYC)."]}}